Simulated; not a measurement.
{"formula": "BaHgS2", "space_group": "Pmc2_1", "property": "Pockels effect", "method": {"name": "r²SCAN perturbation theory for χ⁽²⁾, the Raman tensors and the Born charges, and r²SCAN+rVV10 finite displacements for the vibrations at Γ, in a clamped cell at 0 K and at low optical frequency", "program": "The DFT code, with our own scripts for combining those by Veithen, Gonze and Ghosez's formula", "known_error": "In our tests on three crystals whose gaps in r²SCAN are under 1.5 eV, CdSe's r was 0.9 times the measured one, GaAs's 1.4 times, and CuCl's had the wrong sign."}, "notes": ["r is in Voigt's notation, with x, y and z along a, b and c. Symmetry gives the entries that aren't listed, and all change sign in the inverted crystal.", "Each largest value is over all polarisations of the light and directions of the field. The field's sense, which isn't given, is the one that makes r positive, and its parts' signs follow that.", "A field E changes the refractive index n by −n³rE/2.", "The tests that give the known error had no compound of Hg.", "The values leave out spin–orbit coupling.", "The remaining notes are on the crystal's structure and ground state.", "The gap in r²SCAN+rVV10 is typically 20 to 30% too narrow, by our tests."], "values": {"largest_r_pm_per_V": 5.51, "largest_n3r_pm_per_V": 82.8, "largest_n3r_over_the_permittivity_along_the_field_pm_per_V": 5.38, "of_the_largest_r": {"light_polarised": "at θ = 52° from z and φ = 0° from x", "field": "at θ = 58° from z and φ = 0° from x", "electrons_part_pm_per_V": 1.14, "ions_part_pm_per_V": 4.36, "clamped_permittivity_along_the_field": 15.8, "vibrations_that_give_most": [{"frequency_cm-1": 39, "part_pm_per_V": 1.95, "kinetic_energy": "43% on Hg, 43% on Ba and 14% on S"}, {"frequency_cm-1": 163, "part_pm_per_V": 1.6, "kinetic_energy": "76% on S and 22% on Ba"}]}, "of_the_largest_n3r_over_the_permittivity": {"light_polarised": "at θ = 55° from z and φ = 0° from x", "field": "at θ = 42° from z and φ = 0° from x", "refractive_index": 2.466, "r_pm_per_V": 5.33, "electrons_part_pm_per_V": 1.22, "ions_part_pm_per_V": 4.11, "clamped_permittivity_along_the_field": 14.9, "vibrations_that_give_most": [{"frequency_cm-1": 39, "part_pm_per_V": 1.48, "kinetic_energy": "43% on Hg, 43% on Ba and 14% on S"}, {"frequency_cm-1": 163, "part_pm_per_V": 1.21, "kinetic_energy": "76% on S and 22% on Ba"}]}, "r_pm_per_V": {"r51": 4.78, "r13": 4.3, "r23": 0.91, "r33": 0.8, "r42": 0.24}, "electrons_parts_pm_per_V": {"r51": 0.59, "r13": 0.61, "r23": 0.92, "r33": 2.23, "r42": 0.91}, "ions_parts_pm_per_V": {"r51": 4.19, "r13": 3.69, "r23": -0.01, "r33": -1.43, "r42": -0.67}, "refractive_indices_for_light_polarised": {"along a": 2.453, "along b": 2.475, "along c": 2.493}}, "structure": {"cell": {"a": 4.218, "b": 14.363, "c": 7.337}, "sites": [["Ba", "2a", 0, 0.1015, 0], ["Ba", "2a", 0, 0.3911, 0.3221], ["Hg", "2b", 0.5, 0.142, 0.5035], ["Hg", "2b", 0.5, 0.3523, 0.8395], ["S", "2a", 0, 0.2234, 0.6155], ["S", "2b", 0.5, 0.0159, 0.2745], ["S", "2b", 0.5, 0.262, 0.1067], ["S", "2b", 0.5, 0.4688, 0.6142]], "relaxed_in": "r²SCAN+rVV10", "starting_structure": "a measured one from the Crystallography Open Database"}, "ground_state": {"method": "r²SCAN+rVV10", "program": "dft", "energy_above_hull_meV_per_atom": 0, "magnetic_order": "none"}, "notes_on_the_results": {"notes": ["The electrons' response keeps r²SCAN's own gap, which is about 1.5 eV on its k-mesh, though a mesh can miss the band edges. The cell is clamped, as above its acoustic resonances, so the part that a piezoelectric strain adds is left out.", "The product n³r is largest for about the same light and field as r."]}, "run_times": {"this_property": ["r²SCAN DFPT Raman tensors and χ⁽²⁾ with their ground state (16 atoms, 36 k-points, 264-point k-mesh for the density and further k-points of its own for the field's response): 25 min on 16 vCPUs (Intel Xeon).", "r²SCAN+rVV10 finite-difference Γ-point phonons with their ground state (16 atoms, 60 k-points): 3.3 min on 16 vCPUs (AMD EPYC).", "r²SCAN DFPT permittivity and Born charges with their ground state (16 atoms, 60 k-points, further k-points of its own for the field's response): 55 s on 16 vCPUs (AMD EPYC).", "Together these used 7.9 vCPU-hours."]}}